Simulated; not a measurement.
{"formula": "BaV2O6", "space_group": "P2_1/c", "property": "electric field gradients and quadrupole couplings", "method": {"name": "r²SCAN", "program": "dft", "known_error": "In our tests on 74 crystals, 83 quadrupole couplings of various elements lay typically 10% from the measured ones, and within 25% four times in five, though small ones can be far off."}, "notes": ["The gradients are for atoms at rest. Vzz is the tensor's principal value of largest size. A coupling is the size of eQVzz/h, for the isotope's tabulated quadrupole moment Q (Stone, IAEA, INDC(NDS)-0833, 2021). A site's number counts its element's sites in the structure's order.", "The remaining notes are on the crystal's structure and ground state.", "In our tests on thirteen oxides of pentavalent V, the gap in r²SCAN was from 13% narrower than the measured one to 30% wider, and more often wider."], "caution": "Some of these results are doubtful; see the notes after them.", "values": {"sites": {"Ba": {"Vzz_1e21_V_per_m2": 17.5, "asymmetry": 0.74, "isotope": "137Ba", "quadrupole_coupling_size_MHz": 99.8, "highest_NQR_line_MHz": 54.2}, "V": {"Vzz_1e21_V_per_m2": 4.28, "asymmetry": 0.3, "Vzz_axis": "at 13° to its shortest bond (to O)", "isotope": "51V", "quadrupole_coupling_size_MHz": 5.38, "highest_NQR_line_MHz": 1.14}, "O1": {"Vzz_1e21_V_per_m2": 0.89, "asymmetry": 0.89, "isotope": "17O", "quadrupole_coupling_size_MHz": 0.548, "highest_NQR_line_MHz": 0.148}, "O2": {"Vzz_1e21_V_per_m2": 4.08, "asymmetry": 0.86, "isotope": "17O", "quadrupole_coupling_size_MHz": 2.53, "highest_NQR_line_MHz": 0.683}, "O3": {"Vzz_1e21_V_per_m2": -2.78, "asymmetry": 0.34, "isotope": "17O", "quadrupole_coupling_size_MHz": 1.72, "highest_NQR_line_MHz": 0.505}}}, "structure": {"cell": {"a": 4.563, "b": 5.302, "c": 9.934, "beta": 93.85}, "sites": [["Ba", "2a", 0, 0, 0], ["V", "4e", 0.4071, 0.029, 0.3559], ["O", "4e", 0.0488, 0.0395, 0.3491], ["O", "4e", 0.4886, 0.6551, 0.716], ["O", "4e", 0.4976, 0.7182, 0.9766]], "relaxed_in": "r²SCAN", "starting_structure": "a guess, made by putting other elements into another crystal's structure, and relaxing or resizing it with learned potentials"}, "ground_state": {"method": "r²SCAN", "program": "dft", "energy_above_hull_meV_per_atom": 26, "magnetic_order": "none"}, "notes_on_the_results": {"notes": ["By Löwdin's projections, V's d orbitals hold 3.23 electrons, and dxy + dx²−y² − (dxz + dyz)/2 − dz² is −0.14, with z along the axis of Vzz. These counts move charge from anions to cations, so they compare only between sites with like neighbours, and to about 0.03 electron. A positive imbalance makes Vzz more positive, but uneven p orbitals, which aren't counted, often outweigh it.", "Where the asymmetry is near 1, Vzz's sign and axis say little.", "The remaining notes are on the crystal's structure and ground state.", "The crystal lies 26 meV per atom above another structure of this formula, one from the Materials Project in space group C222."]}, "run_times": {"this_property": ["r²SCAN single point with electric field gradients (18 atoms, 168 k-points): 11 s on 16 vCPUs (AMD EPYC).", "r²SCAN single point (18 atoms, 168 k-points): 13 s on 16 vCPUs (AMD EPYC).", "Together these used 6.4 vCPU-minutes."]}}